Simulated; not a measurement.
{"formula": "Ti2VB2", "space_group": "Immm", "property": "magnetic ground state among collinear orders", "method": {"name": "r²SCAN", "program": "dft", "known_error": "On metals of V to Ni other than oxides and halides in our tests, it told rightly whether a magnet has a net moment or is an antiferromagnet in 82 of 96, made strong magnets' net moments 14% too large on average, and gave moments to 13 of 22 that have no magnetic order. Its competing phases and elements may have used any of our builds. Put on one zero, their energies agreed within 0.13 meV per atom in nine of ten, but about one magnetic run in fifty ended in another state."}, "notes": ["The moments are spins alone, and a site's is that within a sphere whose radius is about 0.4 of its atom's shortest bond.", "Plain r²SCAN's moments in the antiferromagnetic metals that we tested were about right where the measured ones are large, but 1 to 2 μB too high where those are about 2 μB or less. Plain r²SCAN also gives moments, small or large, to many metals that have no magnetic order."], "caution": "Some of these results are doubtful; see the notes after them.", "structure": {"cell": {"a": 3.185, "b": 4.83, "c": 7.319}, "sites": [["Ti", "4i", 0, 0, 0.2929], ["V", "2b", 0, 0.5, 0.5], ["B", "4g", 0, 0.3154, 0]], "relaxed_in": "r²SCAN", "starting_structure": "a calculated one from the Alexandria database"}, "values": {"magnetic_order": "antiferromagnetic", "kind_of_order_is_decided_in_this_method": true, "net_moment_μB_per_formula_unit": 0.0, "site_moments_μB": {"Ti": [0.13, -0.13], "V": [0.55, -0.55]}, "list_of_orders": [{"order": "the ground state's order (spins opposed in none of the V–V pairs at 3.18 Å, all at 4.66 Å and none at 4.84 Å)", "energy_meV_per_magnetic_atom": -17.2}, {"order": "spins opposed in none of the V–V pairs at 3.18 Å, half at 4.66 Å and all at 4.84 Å", "energy_meV_per_magnetic_atom": -6.6}, {"order": "parallel spins", "energy_meV_per_magnetic_atom": 0}]}, "ground_state": {"method": "r²SCAN", "program": "dft", "energy_above_hull_meV_per_atom": 99}, "notes_on_the_results": {"notes": ["By their coarse meshes of k-points, the list's energies can be several meV off.", "Spins are parallel out to 3.18 Å, and opposed in all of the V–V pairs at 4.66 Å and in none at 4.83 Å. The spins form alternating (001) layers, 3.7 Å apart.", "This is the lowest state found from eight collinear starts. The list's distances and energies, per V, are from rougher runs with fewer k-points, on the structure relaxed from parallel spins. With the two compared states relaxed and with the full k-points, this state lies 16.6 meV per V below parallel spins. The list leaves out further states, from +2.4 up."]}}